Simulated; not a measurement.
{"formula": "Ba3Ni(CN)3", "space_group": "P6_3/m", "property": "band gap", "method": {"name": "HSE06, without phonons or spin–orbit coupling", "program": "dft", "known_error": "In our tests HSE06 closed several narrow gaps, of up to 0.3 eV, and an optical one of 0.75 eV. A zero can also be false where the real crystal has a lower symmetry."}, "notes": ["The calculation keeps the crystal's symmetry, so it could miss a gap that needs orbitals or charges to order, or atoms to pair."], "caution": "The crystal's structure or ground state is in some doubt; see the notes after the results.", "values": {"band_gap_eV": 0.0}, "structure": {"cell": {"a": 9.2, "c": 5.789}, "sites": [["Ba", "6h", 0.3543, 0.0561, 0.25], ["Ni", "2c", "1/3", "2/3", 0.25], ["C", "6h", 0.1474, 0.6806, 0.25], ["N", "6h", 0.0192, 0.689, 0.25]], "relaxed_in": "r²SCAN", "starting_structure": "a calculated one from the Open Quantum Materials Database"}, "ground_state": {"method": "r²SCAN", "program": "dft", "energy_above_hull_meV_per_atom": 0, "band_gap_eV": 0.0, "magnetic_order": "none"}, "notes_on_the_results": {"notes": ["The valence and conduction bands overlap, by at least 0.42 eV.", "The remaining notes are on the crystal's structure and ground state.", "The ground state's bands, in r²SCAN, touch or overlap only slightly, and that functional can close a real gap."]}, "run_times": {"this_property": ["HSE06 single point with band energies (20 atoms, 45 k-points, bands at 7 k-points): 31 s on 16 vCPUs (AMD EPYC).", "HSE06 single point (20 atoms, 45 k-points): 33 s on 16 vCPUs (AMD EPYC).", "Together these used 17 vCPU-minutes."]}}